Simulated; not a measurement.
{"formula": "W2MoTe2Se4", "space_group": "P3m1", "property": "refractive index and optical absorption", "method": {"name": "r²SCAN with spin–orbit coupling, by independent particles, with the shift that would give HSE06's gap without the coupling, and without excitons, local fields or phonons", "program": "dft", "known_error": "In our tests it missed 15 measured gaps of compounds of Tl, Pb or Bi by 0.4 eV on average, mostly too low, and eight refractive indices were 4% too high."}, "notes": ["Each transition is smeared by 0.1 eV, which limits how well an onset is placed.", "The remaining notes are on the crystal's structure and ground state.", "The ground state's two gaps alone don't show whether spin–orbit coupling has inverted the bands.", "Without spin–orbit coupling, a narrow gap in r²SCAN+rVV10 of a compound of Sb, Te, Hg or Tl can be too wide as well as too narrow.", "With spin–orbit coupling a gap in r²SCAN+rVV10 is usually too narrow, unless the bands are inverted, so it needn't be nearer the real one than the gap without."], "caution": "Some of these results are doubtful; see the notes after them.", "structure": {"cell": {"a": 3.376, "c": 20.891}, "sites": [["W", "1a", 0, 0, 0], ["W", "1b", "1/3", "2/3", 0.3297], ["Mo", "1a", 0, 0, 0.6406], ["Te", "1b", "1/3", "2/3", 0.0893], ["Te", "1b", "1/3", "2/3", 0.9107], ["Se", "1a", 0, 0, 0.2512], ["Se", "1a", 0, 0, 0.4081], ["Se", "1b", "1/3", "2/3", 0.5623], ["Se", "1b", "1/3", "2/3", 0.7188]], "relaxed_in": "r²SCAN+rVV10", "starting_structure": "a calculated one from the Alexandria database"}, "values": {"refractive_index_at_long_wavelengths": 3.63, "electronic_permittivity": 13.2, "refractive_index_at_589_nm": 4.23, "refractive_index_at_589_nm_by_polarisation": {"across c": 4.6, "along c": 3.41}, "birefringence_at_long_wavelengths": 0.822, "birefringence_at_589_nm": 1.192, "abbe_number": null, "onset_of_direct_absorption_at_1_per_μm_eV": 1.32, "onset_above_band_gap_eV": 0.76, "onset_of_direct_absorption_at_10_per_μm_eV": 1.73, "direct_absorption_at_589_nm_per_μm": 18, "efficiency_of_an_ideal_solar_cell_0.5_μm_thick_by_direct_absorption_percent": 9.3}, "ground_state": {"method": "r²SCAN+rVV10", "program": "dft", "energy_above_hull_meV_per_atom": 66, "magnetic_order": "none"}, "notes_on_the_results": {"notes": ["Every transition is moved up by 0.29 eV, which without the coupling would make the least direct gap 0.78 eV, as in HSE06. The coupling narrows r²SCAN's least direct gap by 0.23 eV, to 0.27 eV, which the shift makes 0.55 eV. It narrows r²SCAN's band gap by 0.23 eV, and the same change turns the 0.78 eV in HSE06 into 0.55 eV.", "Direct absorption that is under 1 per μm, but can still matter in a thick piece, begins at the least direct gap of 0.55 eV.", "Some polarisation reaches 1 per μm at 1.29 eV, and at 1.63 eV all of them do, a spread of 0.34 eV. By axis, it is first reached at 1.29 eV across c and 1.63 eV along c.", "Up to 8 eV, the mean ε₂, smoothed by 0.1 eV, has peaks of 15 at 2.9 eV and 14 at 4.9 eV.", "Light of 589 nm lies above the direct gap, so the index there is the real part of a complex one, which we haven't tested and which can change fast with the wavelength. The mean index rises by 0.1534 from 656 to 486 nm, for an Abbe number of 21.0, which doesn't count, since the crystal absorbs at or near those wavelengths.", "Sunlight (AM1.5G) offers 64.7 mA/cm² above the band gap of 0.55 eV, of which a film 500 nm thick on a mirror, with no reflection at its front, absorbs 36.8. With only the radiative loss of a perfect absorber with that gap, a film's efficiency would be 9.3%. That is as uncertain as the absorption near the edge.", "Without the coupling, by the same functional and shift, absorption would reach 1 per μm at 1.51 eV, which is 0.73 eV above its band gap of 0.78 eV; the spread between polarisations would be 0.46 eV; at 589 nm the absorption would be 16 per μm and the index 4.26; a film's efficiency would be 13.6%.", "Local fields would lower the index and the absorption most for light polarised perpendicular to its layers. In our tests on four layered semiconductors, that index less the one within the layers was 0.2 to 0.6 too high, so a large birefringence may be half the real one, and a small one many times too small or of the wrong sign. The shift exceeds the unshifted direct gap with the coupling, so the strength of the absorption near the edge is uncertain. The coupling could be strong enough here to have inverted the bands, which this crystal's symmetry wouldn't show. If it has, this isn't an ordinary insulator's spectrum.", "The onsets share the error of HSE06's gap. In our tests on 27 semiconductors to which it gave under 1 eV, HSE06 missed the measured gap by 0.2 eV on average.", "The remaining notes are on the crystal's structure and ground state.", "Another structure of this formula, one from the Materials Project in space group P-6m2, lies 26 meV per atom below the crystal."]}, "run_times": {"this_property": ["r²SCAN single point, 2 runs (9 atoms): 8 s (98 k-points) and 10 s (242 k-points) on 4 vCPUs (AMD EPYC).", "r²SCAN single point with band energies, 2 runs (9 atoms, 144 k-points): 10 s (bands at 20 k-points) and 25 s (bands at 102 k-points) on 4 vCPUs (AMD EPYC).", "HSE06 single point with band energies (9 atoms, 144 k-points, bands at 6 k-points): 73 s on 16 vCPUs (AMD EPYC).", "HSE06 single point (9 atoms, 144 k-points): 26 s on 16 vCPUs (AMD EPYC).", "r²SCAN+SOC single point with band energies (9 atoms, 144 k-points, with a search for the band edges over many further k-points): 27 s on 16 vCPUs (AMD EPYC).", "r²SCAN+SOC ground state and band symmetries (9 atoms, 128 k-points): 49 s on 16 vCPUs (AMD EPYC).", "r²SCAN+SOC single point with independent-particle optics (9 atoms, 225 k-points, 6,075-point k-mesh for the optics, 246 bands): 10 min on 16 vCPUs (AMD EPYC).", "r²SCAN single point with independent-particle optics (9 atoms, 225 k-points, 6,075-point k-mesh for the optics, 123 bands): 96 s on 16 vCPUs (AMD EPYC).", "r²SCAN single point with independent-particle optics (9 atoms, 225 k-points, 123 bands, k·p interpolation between the k-points): 43 s on 4 vCPUs (AMD EPYC).", "Together these used 4.1 vCPU-hours."]}}